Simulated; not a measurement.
{"series": "A free film of monoclinic (P2₁/c) Hf0.5Zr0.5O2 with (001) faces, 6 layers of cations thick, at its crystal's own lattice, with n × (HF taken up) on each face of the cell", "what_changes": "the number n", "about": "These values are gathered from the members' own records, and the series may have further members that aren't given here. A pair of members is compared in the methods that have both. The methods disagree on it if two put it in opposite orders, each by more than any stated margin, and it's otherwise too close to tell if one is within that margin. Signs are counted likewise. A percentage is null where the mean size is within the margin. Agreement between methods doesn't show that they're right.", "quantities": [{"quantity": "the mean surface energy of its two faces, against free HF at 0 K, in J/m²", "methods_and_checks": ["Single points, in VASP unless another code is named, on r²SCAN+rVV10 structures that the learned potential PET-MAD searched, at 0 K with static nuclei. One-shot HSE06 is HSE06's energy and levels on r²SCAN+rVV10's orbitals, without self-consistency. It hasn't been checked against measurements. A search with twice the effort, from another seed, found a lower form, by over 0.02 J/m², in 3 of 34 films with an ending or moved ions that keep their phase. The largest gain was 0.09 J/m², or 8% of their mean surface energy. The records give the forms so found, but a film with no such start may have missed as much."], "members": [{"member": "n = 1", "r²SCAN+rVV10": 0.305, "r²SCAN": 0.137, "PBEsol": 0.152, "LDA": 0.157, "one-shot HSE06": 0.141, "HSE06": 0.138}, {"member": "n = 2", "r²SCAN+rVV10": -0.698, "r²SCAN": -0.794, "PBEsol": -0.679, "LDA": -0.885, "one-shot HSE06": -0.676, "HSE06": -0.681}], "agreement": {"margin": 0.02, "all methods": {"on_each_member's_sign": {"agree": 2, "disagree": 0}, "on_each_pair's_order": {"agree": 1, "disagree": 0}}, "r²SCAN against r²SCAN+rVV10": {"on_each_member's_sign": {"agree": 2, "disagree": 0}, "on_each_pair's_order": {"agree": 1, "disagree": 0}, "mean_difference": -0.132, "mean_absolute_difference_as_percent_of_the_mean_size": 26.3, "mean_absolute_difference_in_changes_between_members_as_percent_of_their_mean_size": 7.2}, "PBEsol against r²SCAN+rVV10": {"on_each_member's_sign": {"agree": 2, "disagree": 0}, "on_each_pair's_order": {"agree": 1, "disagree": 0}, "mean_difference": -0.067, "mean_absolute_difference_as_percent_of_the_mean_size": 17.1, "mean_absolute_difference_in_changes_between_members_as_percent_of_their_mean_size": 17.1}, "LDA against r²SCAN+rVV10": {"on_each_member's_sign": {"agree": 2, "disagree": 0}, "on_each_pair's_order": {"agree": 1, "disagree": 0}, "mean_difference": -0.168, "mean_absolute_difference_as_percent_of_the_mean_size": 33.4, "mean_absolute_difference_in_changes_between_members_as_percent_of_their_mean_size": 3.9}, "one-shot HSE06 against r²SCAN+rVV10": {"on_each_member's_sign": {"agree": 2, "disagree": 0}, "on_each_pair's_order": {"agree": 1, "disagree": 0}, "mean_difference": -0.071, "mean_absolute_difference_as_percent_of_the_mean_size": 18.5, "mean_absolute_difference_in_changes_between_members_as_percent_of_their_mean_size": 18.5}, "HSE06 against r²SCAN+rVV10": {"on_each_member's_sign": {"agree": 2, "disagree": 0}, "on_each_pair's_order": {"agree": 1, "disagree": 0}, "mean_difference": -0.075, "mean_absolute_difference_as_percent_of_the_mean_size": 18.3, "mean_absolute_difference_in_changes_between_members_as_percent_of_their_mean_size": 18.3}}}, {"quantity": "the film's energy over the compound's usual crystal, against free HF at 0 K, in meV per cation", "methods_and_checks": ["Single points, in VASP unless another code is named, on r²SCAN+rVV10 structures that the learned potential PET-MAD searched, at 0 K with static nuclei. One-shot HSE06 is HSE06's energy and levels on r²SCAN+rVV10's orbitals, without self-consistency. It hasn't been checked against measurements. A search with twice the effort, from another seed, found a lower form, by over 0.02 J/m², in 3 of 34 films with an ending or moved ions that keep their phase. The largest gain was 0.09 J/m², or 8% of their mean surface energy. The records give the forms so found, but a film with no such start may have missed as much."], "members": [{"member": "n = 1", "r²SCAN+rVV10": 84.9, "r²SCAN": 38.4, "PBEsol": 42.2, "LDA": 43.8, "one-shot HSE06": 39.1, "HSE06": 38.2}, {"member": "n = 2", "r²SCAN+rVV10": -192.8, "r²SCAN": -219.5, "PBEsol": -187.7, "LDA": -244.8, "one-shot HSE06": -187.0, "HSE06": -188.5}], "agreement": {"margin": 3.0, "all methods": {"on_each_member's_sign": {"agree": 2, "disagree": 0}, "on_each_pair's_order": {"agree": 1, "disagree": 0}}, "r²SCAN against r²SCAN+rVV10": {"on_each_member's_sign": {"agree": 2, "disagree": 0}, "on_each_pair's_order": {"agree": 1, "disagree": 0}, "mean_difference": -36.6, "mean_absolute_difference_as_percent_of_the_mean_size": 26.4, "mean_absolute_difference_in_changes_between_members_as_percent_of_their_mean_size": 7.1}, "PBEsol against r²SCAN+rVV10": {"on_each_member's_sign": {"agree": 2, "disagree": 0}, "on_each_pair's_order": {"agree": 1, "disagree": 0}, "mean_difference": -18.8, "mean_absolute_difference_as_percent_of_the_mean_size": 17.2, "mean_absolute_difference_in_changes_between_members_as_percent_of_their_mean_size": 17.2}, "LDA against r²SCAN+rVV10": {"on_each_member's_sign": {"agree": 2, "disagree": 0}, "on_each_pair's_order": {"agree": 1, "disagree": 0}, "mean_difference": -46.6, "mean_absolute_difference_as_percent_of_the_mean_size": 33.5, "mean_absolute_difference_in_changes_between_members_as_percent_of_their_mean_size": 3.9}, "one-shot HSE06 against r²SCAN+rVV10": {"on_each_member's_sign": {"agree": 2, "disagree": 0}, "on_each_pair's_order": {"agree": 1, "disagree": 0}, "mean_difference": -20.0, "mean_absolute_difference_as_percent_of_the_mean_size": 18.6, "mean_absolute_difference_in_changes_between_members_as_percent_of_their_mean_size": 18.6}, "HSE06 against r²SCAN+rVV10": {"on_each_member's_sign": {"agree": 2, "disagree": 0}, "on_each_pair's_order": {"agree": 1, "disagree": 0}, "mean_difference": -21.2, "mean_absolute_difference_as_percent_of_the_mean_size": 18.4, "mean_absolute_difference_in_changes_between_members_as_percent_of_their_mean_size": 18.4}}}, {"quantity": "the film's gap, in eV", "methods_and_checks": ["Single points, in VASP unless another code is named, on r²SCAN+rVV10 structures that the learned potential PET-MAD searched, at 0 K with static nuclei. One-shot HSE06 is HSE06's energy and levels on r²SCAN+rVV10's orbitals, without self-consistency. The crystals' ionisation energies in HSE06, one-shot or self-consistent, against 9 from photoemission on oxides and GaN: 7% off on average (our mark is 10%), and 3 are too large in size; the changes between them are 71% off (mark 50%), and 24 of 27 go the right way. This missed our marks. A search with twice the effort, from another seed, found a lower form, by over 0.02 J/m², in 3 of 34 films with an ending or moved ions that keep their phase. The largest gain was 0.09 J/m², or 8% of their mean surface energy. The records give the forms so found, but a film with no such start may have missed as much. With hydrogen on the faces, the levels depend on which of several nearly tied arrangements is lowest. In 33 of our first 94 watered films with several forms, those within 0.1 eV of each other differed by over 0.5 eV in the vacuum's step, and by up to 1.9 eV, or 30% of an ionisation energy. One-shot gaps are wider than self-consistent ones by 10% in TiO2, 32% in CeO2, and within 5% of them in our other compounds that had both."], "members": [{"member": "n = 1", "r²SCAN+rVV10": 4.44, "one-shot HSE06": 5.65, "HSE06": 5.55}, {"member": "n = 2", "r²SCAN+rVV10": 4.62, "one-shot HSE06": 5.84, "HSE06": 5.75}], "agreement": {"margin": 0.05, "all methods": {"on_each_member's_sign": {"agree": 2, "disagree": 0}, "on_each_pair's_order": {"agree": 1, "disagree": 0}}, "one-shot HSE06 against r²SCAN+rVV10": {"on_each_member's_sign": {"agree": 2, "disagree": 0}, "on_each_pair's_order": {"agree": 1, "disagree": 0}, "mean_difference": 1.21, "mean_absolute_difference_as_percent_of_the_mean_size": 26.8, "mean_absolute_difference_in_changes_between_members_as_percent_of_their_mean_size": 5.6}, "HSE06 against r²SCAN+rVV10": {"on_each_member's_sign": {"agree": 2, "disagree": 0}, "on_each_pair's_order": {"agree": 1, "disagree": 0}, "mean_difference": 1.12, "mean_absolute_difference_as_percent_of_the_mean_size": 24.7, "mean_absolute_difference_in_changes_between_members_as_percent_of_their_mean_size": 11.1}}}, {"quantity": "the crystal's ionisation energy through the film's faces, as their mean, in eV", "methods_and_checks": ["Single points, in VASP unless another code is named, on r²SCAN+rVV10 structures that the learned potential PET-MAD searched, at 0 K with static nuclei. One-shot HSE06 is HSE06's energy and levels on r²SCAN+rVV10's orbitals, without self-consistency. The crystals' ionisation energies in HSE06, one-shot or self-consistent, against 9 from photoemission on oxides and GaN: 7% off on average (our mark is 10%), and 3 are too large in size; the changes between them are 71% off (mark 50%), and 24 of 27 go the right way. This missed our marks. A search with twice the effort, from another seed, found a lower form, by over 0.02 J/m², in 3 of 34 films with an ending or moved ions that keep their phase. The largest gain was 0.09 J/m², or 8% of their mean surface energy. The records give the forms so found, but a film with no such start may have missed as much. With hydrogen on the faces, the levels depend on which of several nearly tied arrangements is lowest. In 33 of our first 94 watered films with several forms, those within 0.1 eV of each other differed by over 0.5 eV in the vacuum's step, and by up to 1.9 eV, or 30% of an ionisation energy. One-shot gaps are wider than self-consistent ones by 10% in TiO2, 32% in CeO2, and within 5% of them in our other compounds that had both."], "members": [{"member": "n = 1", "r²SCAN+rVV10": 7.83, "one-shot HSE06": 8.56, "HSE06": 8.57}, {"member": "n = 2", "r²SCAN+rVV10": 7.47, "one-shot HSE06": 8.2, "HSE06": 8.24}], "agreement": {"margin": 0.05, "all methods": {"on_each_member's_sign": {"agree": 2, "disagree": 0}, "on_each_pair's_order": {"agree": 1, "disagree": 0}}, "one-shot HSE06 against r²SCAN+rVV10": {"on_each_member's_sign": {"agree": 2, "disagree": 0}, "on_each_pair's_order": {"agree": 1, "disagree": 0}, "mean_difference": 0.73, "mean_absolute_difference_as_percent_of_the_mean_size": 9.5, "mean_absolute_difference_in_changes_between_members_as_percent_of_their_mean_size": 0.0}, "HSE06 against r²SCAN+rVV10": {"on_each_member's_sign": {"agree": 2, "disagree": 0}, "on_each_pair's_order": {"agree": 1, "disagree": 0}, "mean_difference": 0.755, "mean_absolute_difference_as_percent_of_the_mean_size": 9.9, "mean_absolute_difference_in_changes_between_members_as_percent_of_their_mean_size": 8.3}}}, {"quantity": "the energy of the change from the bare film, against free HF at 0 K, in eV for each (HF taken up)", "methods_and_checks": ["Single points, in VASP unless another code is named, on r²SCAN+rVV10 structures that the learned potential PET-MAD searched, at 0 K with static nuclei. One-shot HSE06 is HSE06's energy and levels on r²SCAN+rVV10's orbitals, without self-consistency. It hasn't been checked against measurements. A search with twice the effort, from another seed, found a lower form, by over 0.02 J/m², in 3 of 34 films with an ending or moved ions that keep their phase. The largest gain was 0.09 J/m², or 8% of their mean surface energy. The records give the forms so found, but a film with no such start may have missed as much."], "members": [{"member": "n = 1", "r²SCAN+rVV10": -2.688, "r²SCAN": -2.544, "PBEsol": -2.436, "LDA": -2.903, "one-shot HSE06": -2.328, "HSE06": -2.329}, {"member": "n = 2", "r²SCAN+rVV10": -2.177, "r²SCAN": -2.046, "PBEsol": -1.908, "LDA": -2.317, "one-shot HSE06": -1.843, "HSE06": -1.845}], "agreement": {"margin": 0.03, "all methods": {"on_each_member's_sign": {"agree": 2, "disagree": 0}, "on_each_pair's_order": {"agree": 1, "disagree": 0}}, "r²SCAN against r²SCAN+rVV10": {"on_each_member's_sign": {"agree": 2, "disagree": 0}, "on_each_pair's_order": {"agree": 1, "disagree": 0}, "mean_difference": 0.138, "mean_absolute_difference_as_percent_of_the_mean_size": 5.7, "mean_absolute_difference_in_changes_between_members_as_percent_of_their_mean_size": 2.5}, "PBEsol against r²SCAN+rVV10": {"on_each_member's_sign": {"agree": 2, "disagree": 0}, "on_each_pair's_order": {"agree": 1, "disagree": 0}, "mean_difference": 0.261, "mean_absolute_difference_as_percent_of_the_mean_size": 10.7, "mean_absolute_difference_in_changes_between_members_as_percent_of_their_mean_size": 3.3}, "LDA against r²SCAN+rVV10": {"on_each_member's_sign": {"agree": 2, "disagree": 0}, "on_each_pair's_order": {"agree": 1, "disagree": 0}, "mean_difference": -0.177, "mean_absolute_difference_as_percent_of_the_mean_size": 7.3, "mean_absolute_difference_in_changes_between_members_as_percent_of_their_mean_size": 14.7}, "one-shot HSE06 against r²SCAN+rVV10": {"on_each_member's_sign": {"agree": 2, "disagree": 0}, "on_each_pair's_order": {"agree": 1, "disagree": 0}, "mean_difference": 0.347, "mean_absolute_difference_as_percent_of_the_mean_size": 14.3, "mean_absolute_difference_in_changes_between_members_as_percent_of_their_mean_size": 5.1}, "HSE06 against r²SCAN+rVV10": {"on_each_member's_sign": {"agree": 2, "disagree": 0}, "on_each_pair's_order": {"agree": 1, "disagree": 0}, "mean_difference": 0.346, "mean_absolute_difference_as_percent_of_the_mean_size": 14.2, "mean_absolute_difference_in_changes_between_members_as_percent_of_their_mean_size": 5.3}}}, {"quantity": "the mean surface stress, in N/m", "methods_and_checks": ["Single points, in VASP unless another code is named, on r²SCAN+rVV10 structures that the learned potential PET-MAD searched, at 0 K with static nuclei. One-shot HSE06 is HSE06's energy and levels on r²SCAN+rVV10's orbitals, without self-consistency. It hasn't been checked against measurements. A search with twice the effort, from another seed, found a lower form, by over 0.02 J/m², in 3 of 34 films with an ending or moved ions that keep their phase. The largest gain was 0.09 J/m², or 8% of their mean surface energy. The records give the forms so found, but a film with no such start may have missed as much."], "members": [{"member": "n = 1", "r²SCAN+rVV10": 1.38}, {"member": "n = 2", "r²SCAN+rVV10": 0.62}]}]}